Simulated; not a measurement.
{"formula": "Li2EuHfF8", "space_group": "I-4", "property": "orbital make-up of the electronic states", "method": {"name": "r²SCAN, with Löwdin's projections of the states", "program": "our DFT code", "known_error": "In our tests on 61 crystals, our DFT code and VASP agreed within 0.05 eV on a centre and 1 point on a share nine times in ten, but another choice of orbitals often changes a share by 10 to 60% of itself, and typically moves a centre by 0.1 eV, or by 0.3 for an early metal's d and 0.7 for a metal's p."}, "notes": ["Our DFT code projects the states on free atoms' orbitals, made orthogonal by Löwdin's method, and our own script averages over energy, so counts and shares are approximate.", "A shell's centre is the mean energy of the middle 80% of its filled states, over all its element's atoms, and its marks are the means around their 10% and 90% points. Its count includes its share of the bonds, so a formally empty shell has one too.", "What a shell has below the lowest energy that is counted, as in the 2s bands of N, O and F, is left out, so its count can be short.", "Energies are from the valence-band top, and states are counted down to −12 eV. A shell may have gaps between its marks, so its centre is a mean and needn't be a level. Weight in a distant band can pull a mark far out, and the centre too.", "The shares of the highest filled and the lowest empty state are means over any states that are degenerate with them. Those within 0.3 eV can differ, since a flatter band nearby can outweigh that state.", "The rest of the states lies in shells that aren't named, such as most elements' outer s, or in no orbital, as between the atoms. Most metals' empty p shells aren't projected on, so their neighbours' counts and shares take in part of that weight.", "The d shell of Eu is wide enough to take in part of the neighbours' states, so its weight in the filled states can be too high.", "These states are calculated without spin–orbit coupling, which would split Eu 4f and Hf 5d.", "The remaining notes are on the crystal's structure and ground state.", "r²SCAN can make the volume of a compound of divalent Eu 5% too small.", "r²SCAN puts europium's filled 4f states too high, so the real gap may be much wider than r²SCAN's.", "With spin–orbit coupling a gap in r²SCAN is usually too narrow, so it needn't be nearer the real one than the gap without.", "r²SCAN can choose the wrong magnetic order, or give one to a crystal that really has none."], "caution": "The crystal's structure or ground state is in some doubt; see the notes after the results.", "values": {"filled_shells": {"Eu 5d": {"electrons_per_atom": 0.7, "centre_eV": -8.84, "lower_mark_eV": -10.0, "upper_mark_eV": -7.1}, "Eu 4f": {"electrons_per_atom": 7.0, "centre_eV": -0.05, "lower_mark_eV": -0.1, "upper_mark_eV": 0.0}, "Hf 5d": {"electrons_per_atom": 1.4, "centre_eV": -9.67, "lower_mark_eV": -10.0, "upper_mark_eV": -8.8}, "F 2p": {"electrons_per_atom": 5.6, "centre_eV": -8.38, "lower_mark_eV": -9.9, "upper_mark_eV": -7.2}}, "shares_within_0.3_eV_of_the_valence_band_top_percent": {"Eu 4f": 99, "F 2p": 1}, "shares_within_0.3_eV_of_the_conduction_band_bottom_percent": {"Hf 5d": 82, "F 2p": 13, "Eu 4f": 1, "Eu 5d": 1, "the rest": 4}, "shares_of_the_highest_filled_state_percent": {"Eu 4f": 98, "F 2p": 1, "Eu 5d": 1}, "shares_of_the_lowest_empty_state_percent": {"Hf 5d": 85, "F 2p": 12, "Eu 4f": 1, "the rest": 2}, "other_spins_edge_below_the_valence_band_top_eV": 6.97, "other_spins_edge_above_the_conduction_band_bottom_eV": 0.0, "top_and_bottom_have_opposite_spins": false}, "structure": {"cell": {"a": 5.159, "c": 10.949}, "sites": [["Li", "2a", 0, 0, 0], ["Li", "2c", 0, 0.5, 0.25], ["Eu", "2b", 0, 0, 0.5], ["Hf", "2d", 0, 0.5, 0.75], ["F", "8g", 0.1292, 0.2849, 0.9078], ["F", "8g", 0.1852, 0.7886, 0.3129]], "relaxed_in": "r²SCAN", "starting_structure": "a calculated one, made by putting other elements into a structure from the Materials Project or the Crystallography Open Database and relaxing it with the learned potential PET-OMat"}, "ground_state": {"method": "r²SCAN", "program": "our DFT code", "energy_above_hull_meV_per_atom": 2, "magnetic_order": "ferromagnetic", "kind_of_order_is_decided_in_this_method": false}, "notes_on_the_results": {"notes": ["The remaining notes are on the crystal's structure and ground state.", "The magnetic order is undecided, since the lowest states are too close to rank with confidence."]}, "run_times": {"this_property": ["Our DFT code, r²SCAN single point with density of states (12 atoms, 6×6×6 k-mesh, 12×12×12 k-mesh for the density of states, spin-polarised): 68 s on 16 vCPUs (Intel Xeon)."]}}